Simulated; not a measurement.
{"formula": "Y8BiAs3Te4", "space_group": "R-3m", "property": "relaxed structure and formation energy", "method": {"name": "r²SCAN+rVV10", "program": "dft"}, "notes": ["A learned potential took the relaxation's first steps, and DFT finished it. No distortion of lower symmetry was looked for, except any that an order of spins or orbitals brings, so the crystal may be unstable against one.", "The values with spin–orbit coupling rest on a further run, with no atom moved. All the others leave it out.", "The hull is built from a list of measured and predicted phases of these elements, in the same method. Most of those were relaxed by a learned potential and then loosely by DFT, which in a few left the potential's cell as it was.", "In our tests the cohesive energies of 22 transition metals missed by 0.4 eV per atom on average, and a compound carries its elements' errors in proportion.", "Without spin–orbit coupling, which lowers free atoms of Tl, Pb, Bi and Po, the cohesive energy is too high.", "The states at the Fermi level are averaged over about 0.1 eV.", "A label such as Y1 counts that element's sites, in the structure's order.", "The formation energy is relative to hcp Y (ferromagnetic in r²SCAN+rVV10, unlike the real metal; the moments lower that metal by about 40 meV per Y atom), rhombohedral Bi, grey As and trigonal Te.", "Our list of phases has no other structure of this formula, so none was compared."], "structure": {"cell": {"a": 8.492, "c": 21.184}, "sites": [["Y", "6c", 0, 0, 0.2611], ["Y", "18h", 0.1589, 0.8411, 0.5916], ["Bi", "3a", 0, 0, 0], ["As", "9e", 0.5, 0, 0], ["Te", "3b", 0, 0, 0.5], ["Te", "9d", 0.5, 0, 0.5]], "relaxed_in": "r²SCAN+rVV10", "before_relaxation": {"source": "a calculated one from the Alexandria database", "space_group": "R-3m", "cell": {"a": 8.544, "c": 21.299}, "sites": [["Y", "6c", 0, 0, 0.2609], ["Y", "18h", 0.1586, 0.8414, 0.5915], ["Bi", "3a", 0, 0, 0], ["As", "9e", 0.5, 0, 0], ["Te", "3b", 0, 0, 0.5], ["Te", "9d", 0.5, 0, 0.5]]}}, "values": {"formation_energy_eV_per_atom": -1.657, "energy_above_hull_meV_per_atom": 27, "cohesive_energy_eV_per_atom": 5.19, "band_gap_eV": 0.0, "states_at_fermi_level_per_eV_per_atom": 0.37, "unenhanced_sommerfeld_coefficient_mJ_per_K2_per_mol_of_atoms": 0.87, "density_g_per_cm3": 6.23, "volume_Å3_per_atom": 27.56, "magnetic_order": "none", "formation_energy_with_spin_orbit_eV_per_atom": -1.65, "band_gap_with_spin_orbit_eV": 0.0, "states_at_fermi_level_with_spin_orbit_per_eV_per_atom": 0.37, "dimensions_of_bonding": 3, "is_polar": false, "nearest_neighbours_Å": {"Y–As": 2.88, "Y–Bi": 3.02, "Y–Te": 3.04}, "neighbours": {"Y1": "3 As at 2.89 Å and 3 Te at 3.16 Å [YAs₃Te₃ octahedron, angles 84 to 95°]", "Y2": "2 As at 2.88 Å, 1 Bi at 3.02 Å and 3 Te (1 at 3.04 and 2 at 3.17 Å)", "Bi": "6 Y at 3.02 Å [octahedron, angles 85 to 95°]", "As": "6 Y (4 at 2.88 and 2 at 2.89 Å)", "Te1": "6 Y at 3.04 Å", "Te2": "6 Y (2 at 3.16 and 4 at 3.17 Å)"}, "shortest_distances_of_other_pairs_Å": {"Y–Y": 3.9}, "lowest_mixture_of_other_formulas": [{"formula": "Y2AsTe", "space_group": "P6_3/mmc", "share_of_atoms": 0.75, "formation_energy_eV_per_atom": -1.787, "structure_is_by_analogy": true}, {"formula": "Y4Bi3Te", "space_group": "I4/mmm", "share_of_atoms": 0.167, "formation_energy_eV_per_atom": -1.272, "structure_is_from": "Alexandria"}, {"formula": "YTe", "space_group": "P6_3/mmc", "share_of_atoms": 0.083, "formation_energy_eV_per_atom": -1.578, "structure_is_by_analogy": true}], "energy_above_that_mixture_meV_per_atom": 27}, "notes_on_the_results": {"notes": ["Through its 3 As and 3 Te, Y1 shares edges with 12 Y, and corners with 6 Y (Y–As/Te–Y 180°). Through its 2 As and 3 Te, Y2 shares edges with 8 Y, and corners with 9 Y (Y–As/Te–Y 89 to 180°). That count leaves out Bi.", "The YTe in the mixture lies 35 meV per atom below a measured form, which is in space group Fm-3m (COD 9008769).", "No lower state came from starting with parallel spins."], "on_the_method": {"known_error": "On compounds with a large volume per atom in our tests, it missed measured formation enthalpies by 0.06 eV per atom and volumes by 1.7% on average. Its competing phases and elements may have used any of our builds. Put on one zero, their energies agreed within 0.13 meV per atom in nine of ten, but about one magnetic run in fifty ended in another state."}}, "run_times": {"relaxation_and_ground_state": ["The learned potential PET-MAD, first guess at the structure, which DFT may not use (16 atoms): 14 s on 4 vCPUs (AMD EPYC).", "r²SCAN+rVV10 single point, 2 runs (16 atoms): 13 s (108 k-points, light settings) and 20 s (3×3×3 k-mesh, spin-polarised) on 4 vCPUs (AMD EPYC).", "r²SCAN+rVV10 single point, 3 runs (16 atoms): from 7 s (108 k-points, spin-polarised, light settings) to 13 s (8×8×8 k-mesh) on 16 vCPUs (AMD EPYC), summing to 31 s.", "r²SCAN+rVV10 relaxation (16 atoms, 108 k-points, 5 steps): 15 s on 16 vCPUs (AMD EPYC).", "r²SCAN+rVV10 single point with band energies (16 atoms, 5×5×5 k-mesh, bands at 65 k-points): 18 s on 16 vCPUs (Intel Xeon).", "r²SCAN+rVV10 single point with density of states (16 atoms, 50 k-points, 400-point k-mesh for the density of states): 13 s on 16 vCPUs (AMD EPYC).", "r²SCAN+rVV10+SOC single point with density of states (16 atoms, 50 k-points, 400-point k-mesh for the density of states): 33 s on 16 vCPUs (AMD EPYC).", "Together these used 32 vCPU-minutes."]}}